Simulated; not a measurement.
{"formula": "Rb2SnSi3O9", "space_group": "P6_3/m", "property": "Bader charges", "method": {"name": "r²SCAN, with Bader's analysis of the density", "program": "our DFT code", "known_error": "In our tests on over 100 crystals, our DFT code's and VASP's mean charges of an element differed by 0.01 e in the median, and by about 0.3 e at most, in perchlorates, where our DFT code's match a calculation with all the electrons."}, "notes": ["Sites are numbered by element in the order of the structure's list, and are given only where an element's atoms differ by 0.05 e or more.", "A Bader charge is not an oxidation state: in a salt it's usually smaller, and in an alloy it also counts how the atoms share the space.", "Our own script averages the atoms' charges, and gives any maximum of the density on a bond between two like atoms of a non-metal or metalloid to those atoms.", "The values leave out spin–orbit coupling.", "The remaining notes are on the crystal's structure and ground state.", "The gap in r²SCAN is typically 20 to 30% too narrow, by our tests."], "values": {"mean_charges_e": {"Rb": 0.89, "Sn": 2.74, "Si": 3.33, "O": -1.61}, "charges_of_unlike_sites_e": {"O1": -1.7, "O2": -1.57}, "mean_basin_volumes_Å3": {"Rb": 25.1, "Sn": 9.4, "Si": 2.8, "O": 16.2}}, "structure": {"cell": {"a": 7.002, "c": 10.079}, "sites": [["Rb", "4f", "1/3", "2/3", 0.0595], ["Sn", "2b", 0, 0, 0], ["Si", "6h", 0.3834, 0.1369, 0.25], ["O", "6h", 0.4959, 0.4073, 0.25], ["O", "12i", 0.0322, 0.7769, 0.6141]], "relaxed_in": "r²SCAN", "starting_structure": "a measured one from the Crystallography Open Database"}, "ground_state": {"method": "r²SCAN", "program": "our DFT code", "energy_above_hull_meV_per_atom": 0, "magnetic_order": "none"}, "run_times": {"this_property": ["Our DFT code, r²SCAN single point with Bader charges (30 atoms, 108 k-points): 13 s on 16 vCPUs (AMD EPYC)."]}}